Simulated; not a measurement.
{"about": "The threshold displacement energy is the least kinetic energy that one atom of a crystal has to be given for a defect to be left behind. It decides which ions and electrons damage the crystal in plasma etching, ion implantation and electron microscopy, and it depends strongly on the direction of the kick.", "case": "S, bonded to 3 W, in WS2 (2H structure), kicked in one direction (about 3° off [0 0 0 −1], 128° from pointing at a bonded neighbour)", "series": ["Displacing S, bonded to 3 W, in WS2 (2H structure), as the kick's direction (indexed in hexagonal axes) changes", "Displacing an atom X, bonded to 3 A, in crystals AX2 of the 2H structure, with the kick's direction fixed (about 3° off [0 0 0 −1], 128° from pointing at a bonded neighbour), as the crystal changes"], "method": "Born–Oppenheimer molecular dynamics in r²SCAN, in VASP (plane waves to 300 eV, the PAW files W_sv, S, the Γ point alone, no spin, and Gaussian smearing of 0.1 eV), in a cell of 150 atoms at the lattice constants of r²SCAN+rVV10. One atom of the relaxed crystal is given the kick, and our own velocity Verlet integrator moves the atoms on VASP's forces. Friction on the half of the atoms that lie farthest from the kick stands in for the rest of the crystal. A trajectory ends once every atom is back on a site of its own element, though not necessarily its first one, or once the damage has stopped changing. What is left is then relaxed, and counts as damage if an atom is still out of place and the cell lies over 0.5 eV above the perfect one. The kick is raised in strides of 20%, or more while no atom gets far, and the first stride that leaves damage is halved. Where an atom first went over 1.8 bonds and came back, at under two thirds of the threshold, the kicks 9.5% on either side are tried too. In this direction the damage was watched three times as long as in others, since that of one kick had healed, or seemed to change, after the usual time. This is the bulk crystal, in which the next layer stops an atom that would leave a monolayer.", "limits": "The nuclei are classical and start at rest, with no thermal or zero-point motion, which would blur the threshold. The electrons stay in their lowest state without spin, so excited states and doping play no part. The cell as a whole is neutral, though a vacancy and an interstitial in it can take opposite charges. Damage counts as lasting if it's still there at the end, however small the barrier to its healing, so much of it may not survive at room temperature. A stronger kick doesn't always leave more damage, and a narrow window of damage can be missed between the kicks that were tried, or below them.", "tests_of_the_method": "The cell's size, the friction and the rules for ending a trajectory were tested without DFT, on 180 thresholds in eight classical models of Si, diamond, SiC, GaN, CdTe, quartz and MgO, against longer runs in cells of about 4,000 atoms with no friction, and with the damage relaxed in both. Of the thresholds for any damage, 60% were the same and 86% within 20%, but 8% differed by over a factor of 1.5, and those for a vacancy and an interstitial did about as well. In the same models a search in steps of 9.5% found a lower window of damage in a tenth of the cases, a median 30% lower. The PAW files' errors at short range are from two free atoms' energy in r²SCAN, in VASP at 400 eV, less that with all electrons, in PySCF. Of 24 relaxed vacancy–interstitial pairs that were drawn at random (in Al2O3, AlN, GaAs, Ge, MgO, Si3N4, SiC, SiGe, SiO2), and run for 0.5 ps at about 250 K, 24 lasted. ", "lab_check": "In crystals of this sort these thresholds haven't been checked against measurements. In oxides, the same method's least thresholds for O came out 60% and 72% under two measured ones.", "crystal_in_r²SCAN": {"name": "WS2 (2H structure)", "axes_in_which_directions_are_indexed_Å": {"a": [3.173, 0.0, 0.0], "b": [-1.587, 2.748, 0.0], "c": [0.0, 0.0, 12.453]}, "volume_per_atom_Å³": 18.1, "masses_Da": {"W": 183.84, "S": 32.06}, "shortest_distance_between_the_supercell's_images_Å": 15.0, "the_struck_atom's_bonds_Å": {"W": [2.41, 2.41, 2.41]}, "note": "The cell, and so its axes and volume, are r²SCAN+rVV10's.", "the_struck_atom's_Bader_charge": -0.68, "mean_Bader_charges": {"W": 1.37, "S": -0.68}}, "direction": {"name": "about 3° off [0 0 0 −1], 128° from pointing at a bonded neighbour", "unit_vector": [0.052, 0.006, -0.999], "atoms_near_its_line": [{"element": "S", "ahead_Å": 3.01, "aside_Å": 1.98}, {"element": "S", "ahead_Å": 3.11, "aside_Å": 1.82}, {"element": "S", "ahead_Å": 3.18, "aside_Å": 1.7}, {"element": "W", "ahead_Å": 4.66, "aside_Å": 0.24}]}, "threshold_displacement_energy_in_r²SCAN": {"for_any_lasting_damage": {"eV": 41.0, "between_eV": [39.1, 42.8]}, "for_a_vacancy_and_an_interstitial": {"eV": 41.0, "between_eV": [39.1, 42.8]}, "about": "Each is the middle of the two kicks that it lies between. The second needs an empty site: one that is left over when as many sites as possible are each given an atom of their own, within 0.8 of their shortest bond, or 0.65 for an atom of another element that has a nearer site. The second is usually sought up to three times the first, or 153 eV. The first also counts switched bonds and swapped atoms, if they cost over 0.5 eV. Either counts damage among any of the crystal's elements, and not only the struck one."}, "kicks_tried_in_r²SCAN": [{"kick_eV": 6.91, "outcome": "no damage: the crystal healed", "farthest_move_of_the_struck_atom_Å": 1.53, "most_kinetic_energy_of_another_atom_eV": 1.0, "fs": 232, "steps": 72, "drift_in_energy_as_percent_of_the_kick": 0.8}, {"kick_eV": 9.95, "outcome": "no damage: the crystal healed", "farthest_move_of_the_struck_atom_Å": 2.39, "most_kinetic_energy_of_another_atom_eV": 0.8, "fs": 891, "steps": 194, "drift_in_energy_as_percent_of_the_kick": -0.3}, {"kick_eV": 11.9, "outcome": "no damage: the crystal healed", "farthest_move_of_the_struck_atom_Å": 2.53, "most_kinetic_energy_of_another_atom_eV": 1.2, "fs": 476, "steps": 126, "drift_in_energy_as_percent_of_the_kick": 0.8}, {"kick_eV": 14.3, "outcome": "no damage: the crystal healed", "farthest_move_of_the_struck_atom_Å": 2.7, "most_kinetic_energy_of_another_atom_eV": 2.8, "fs": 273, "steps": 90, "drift_in_energy_as_percent_of_the_kick": 0.6}, {"kick_eV": 17.2, "outcome": "no damage: the crystal healed", "farthest_move_of_the_struck_atom_Å": 2.84, "most_kinetic_energy_of_another_atom_eV": 2.5, "fs": 193, "steps": 76, "drift_in_energy_as_percent_of_the_kick": -0.9}, {"kick_eV": 20.6, "outcome": "no damage: the crystal healed", "farthest_move_of_the_struck_atom_Å": 2.95, "most_kinetic_energy_of_another_atom_eV": 4.5, "fs": 257, "steps": 103, "drift_in_energy_as_percent_of_the_kick": -0.9}, {"kick_eV": 24.8, "outcome": "no damage: the crystal healed", "farthest_move_of_the_struck_atom_Å": 3.05, "most_kinetic_energy_of_another_atom_eV": 4.1, "fs": 464, "steps": 167, "drift_in_energy_as_percent_of_the_kick": -1.8}, {"kick_eV": 29.7, "outcome": "no damage: the crystal healed", "farthest_move_of_the_struck_atom_Å": 3.14, "most_kinetic_energy_of_another_atom_eV": 5.9, "fs": 472, "steps": 183, "drift_in_energy_as_percent_of_the_kick": -1.5}, {"kick_eV": 35.7, "outcome": "no damage: the crystal healed", "farthest_move_of_the_struck_atom_Å": 3.23, "most_kinetic_energy_of_another_atom_eV": 8.7, "fs": 1125, "steps": 340, "drift_in_energy_as_percent_of_the_kick": -2.7}, {"kick_eV": 39.1, "outcome": "no damage: the crystal healed, after 3 S atoms had changed places", "farthest_move_of_the_struck_atom_Å": 3.9, "most_kinetic_energy_of_another_atom_eV": 10.4, "fs": 695, "steps": 255, "drift_in_energy_as_percent_of_the_kick": -1.7}, {"kick_eV": 42.8, "outcome": "damage (empty sites: 1 W; atoms between sites or sharing one: 1 W)", "farthest_move_of_the_struck_atom_Å": 3.32, "most_kinetic_energy_of_another_atom_eV": 12.3, "stored_energy_eV": 9.54, "fs": 2311, "steps": 582, "drift_in_energy_as_percent_of_the_kick": -5.0}], "course_of_the_weakest_damaging_kick_in_r²SCAN": {"kick_eV": 42.8, "columns": ["fs", "the struck atom's distance from its site, Å", "its kinetic energy, eV", "the cell's potential energy, eV"], "rows": [[3.52, 0.56, 41.06, 1.75], [5.69, 0.9, 39.3, 3.51], [7.9, 1.23, 37.46, 5.33], [11.71, 1.79, 34.49, 8.26], [17.33, 2.58, 28.95, 13.35], [26.14, 3.32, 1.01, 33.62], [39.53, 2.51, 14.71, 11.67], [58.14, 1.76, 11.83, 19.78], [88.09, 1.28, 3.55, 24.64], [132.9, 0.99, 2.36, 28.41], [196.67, 0.61, 2.46, 27.49], [296.44, 1.2, 0.63, 29.23], [441.79, 1.34, 0.34, 26.72], [664.91, 0.66, 0.36, 21.65], [995.24, 0.61, 0.12, 19.46], [1487.75, 0.09, 0.09, 15.88], [2236.22, 0.08, 0.14, 12.1]], "highest_potential_energy": {"eV": 35.3, "as_percent_of_the_kick": 82, "fs": 24.8, "the_struck_atom's_distance_from_its_site_Å": 3.29}, "most_kinetic_energy_of_another_atom": {"element": "W", "eV": 12.27, "fs": 33.5}, "closest_approaches_Å": {"S–S": 1.61, "S–W": 1.44, "W–W": 2.5}, "error_of_the_PAW_files_for_two_free_atoms_that_close_as_percent_of_the_kick": {"S–S": -0.5, "S–W": -1.4}}, "what_it_leaves_in_r²SCAN": {"kick_eV": 42.8, "the_struck_atom_ends": "on its own site, 0.0 Å from its start", "empty_sites": [{"element": "W", "from_the_struck_atom's_site_Å": 4.66}], "atoms_out_of_place": 1, "those_atoms": [{"atom": "another W (number 0)", "moved_Å": 3.01, "nearest_site": "S", "from_that_site_Å": 1.7, "from_the_nearest_empty_site_or_its_periodic_image_Å": 3.01, "neighbours_Å": [["S", 2.13], ["S", 2.28], ["S", 2.29], ["S", 2.67], ["W", 2.67], ["S", 3.05], ["W", 3.16], ["S", 3.22]]}], "atoms_that_took_a_like_atom's_site": 0, "stored_energy_eV": 9.54, "stored_as_percent_of_the_kick": 22}, "energies_by_method": {"about": "Single points in VASP, without spin, on the r²SCAN structures from the kick of 42.8 eV, each less the perfect cell's energy in the same method. They show how far the methods agree on the energies behind the threshold, and aren't thresholds themselves.", "potential_energy_of_its_highest_frame": {"r²SCAN": {"eV": 35.3}, "PBEsol": {"eV": 34.42, "percent_over_r²SCAN": -2.5}, "RPBE": {"eV": 35.18, "percent_over_r²SCAN": -0.4}, "HSE06": {"eV": 35.32, "percent_over_r²SCAN": 0.0}, "with_other_settings": {"r²SCAN on four k-points": {"eV": 35.26, "percent_over_r²SCAN": -0.1}, "r²SCAN at 500 eV, with the PAW files W_sv_GW, S_h": {"eV": 35.75, "percent_over_r²SCAN": 1.3}}, "the_methods_agree_on_its_sign": true}, "energy_stored_in_the_relaxed_damage": {"r²SCAN": {"eV": 9.54}, "PBEsol": {"eV": 9.25, "percent_over_r²SCAN": -3.1}, "RPBE": {"eV": 9.39, "percent_over_r²SCAN": -1.6}, "HSE06": {"eV": 10.26, "percent_over_r²SCAN": 7.5}, "with_other_settings": {"r²SCAN on four k-points": {"eV": 9.57, "percent_over_r²SCAN": 0.3}, "r²SCAN at 500 eV, with the PAW files W_sv_GW, S_h": {"eV": 9.48, "percent_over_r²SCAN": -0.6}}, "the_methods_agree_on_its_sign": true}, "spin": "In r²SCAN, a start from parallel moments on the atoms around the damage finds no lower state with spin."}, "projectiles_from_r²SCAN's_threshold_for_any_damage": {"about": "The least energy with which each could hand a free atom of this element 41.0 eV, in one head-on collision. These aren't a real ion's thresholds: it loses energy on its way in and pushes on several atoms at once, but in a compound can hand on more by way of another element's atom.", "ions_eV": {"H": 347.0, "He": 104.0, "B": 54.4, "F": 43.9, "Ar": 41.5, "As": 48.8, "Xe": 65.0}, "electron_keV": 424.0}, "doubts": ["Some of these results are doubtful; see the notes after them."], "structures": {"about": "Lengths are in Å, positions are Cartesian, and atoms are counted from 0.", "primitive_cell": {"symbols": ["W", "W", "S", "S", "S", "S"], "cell": [[3.1731, 0.0, 0.0], [-1.5865, 2.748, 0.0], [0.0, 0.0, 12.4532]], "positions": [[0.0, 1.832, 3.1133], [1.5865, 0.916, 9.3399], [0.0, 1.832, 7.7764], [1.5865, 0.916, 4.6768], [1.5865, 0.916, 1.5498], [0.0, 1.832, 10.9034]]}, "struck_atom_of_the_primitive_cell": 2, "supercell_in_primitive_vectors": [[3, 2, -1], [2, 3, 1], [5, 0, 0]], "struck_atom_of_the_supercell": {"number": 2, "starts_at": [0.0, 1.832, 7.779]}, "supercell_after_the_kick_of_42.8_eV": {"symbols": ["W", "W", "S", "S", "S", "S", "W", "W", "S", "S", "S", "S", "W", "W", "S", "S", "S", "S", "W", "W", "S", "S", "S", "S", "W", "W", "S", "S", "S", "S", "W", "W", "S", "S", "S", "S", "W", "W", "S", "S", "S", "S", "W", "W", "S", "S", "S", "S", "W", "W", "S", "S", "S", "S", "W", "W", "S", "S", "S", "S", "W", "W", "S", "S", "S", "S", "W", "W", "S", "S", "S", "S", "W", "W", "S", "S", "S", "S", "W", "W", "S", "S", "S", "S", "W", "W", "S", "S", "S", "S", "W", "W", "S", "S", "S", "S", "W", "W", "S", "S", "S", "S", "W", "W", "S", "S", "S", "S", "W", "W", "S", "S", "S", "S", "W", "W", "S", "S", "S", "S", "W", "W", "S", "S", "S", "S", "W", "W", "S", "S", "S", "S", "W", "W", "S", "S", "S", "S", "W", "W", "S", "S", "S", "S", "W", "W", "S", "S", "S", "S"], "cell": [[6.3462, 5.4959, -12.4532], [1.5865, 8.2439, 12.4532], [15.8654, 0.0, 0.0]], "positions": [[-1.83, 2.43, 0.8], [1.59, 0.92, 9.33], [0.0, 1.83, 7.76], [1.61, 0.85, 4.68], [1.68, 0.85, 1.59], [0.0, 1.83, 10.89], [3.16, 1.72, 3.15], [4.76, 0.92, 9.33], [3.17, 1.83, 7.76], [4.78, 0.88, 4.71], [4.78, 0.87, 1.59], [3.17, 1.84, 10.89], [1.5, 4.57, 3.09], [3.17, 3.66, 9.32], [1.59, 4.58, 7.76], [3.05, 3.62, 4.66], [3.11, 3.59, 1.58], [1.59, 4.57, 10.89], [6.34, 1.81, 3.14], [7.93, 0.93, 9.33], [6.35, 1.84, 7.77], [7.94, 0.9, 4.68], [7.91, 0.9, 1.56], [6.34, 1.84, 10.89], [4.69, 4.54, 3.13], [6.35, 3.67, 9.33], [4.76, 4.59, 7.77], [6.28, 3.64, 4.7], [6.29, 3.65, 1.58], [4.76, 4.58, 10.89], [3.14, 7.31, 3.11], [4.76, 6.41, 9.34], [3.18, 7.33, 7.77], [4.69, 6.37, 4.7], [4.73, 6.38, 1.58], [3.18, 7.32, 10.9], [9.49, 1.83, 3.11], [11.11, 0.92, 9.32], [9.52, 1.84, 7.77], [11.1, 0.92, 4.64], [11.1, 0.93, 1.54], [9.53, 1.84, 10.89], [7.87, 4.57, 3.15], [9.52, 3.67, 9.33], [7.94, 4.59, 7.78], [9.47, 3.64, 4.7], [9.43, 3.68, 1.57], [7.93, 4.58, 10.9], [6.29, 7.3, 3.16], [7.94, 6.42, 9.35], [6.35, 7.33, 7.78], [7.87, 6.39, 4.73], [7.88, 6.41, 1.61], [6.34, 7.33, 10.9], [4.72, 10.05, 3.13], [6.35, 9.16, 9.34], [4.77, 10.07, 7.77], [6.29, 9.14, 4.72], [6.32, 9.12, 1.6], [4.77, 10.08, 10.9], [12.7, 1.91, 3.06], [14.28, 0.92, 9.33], [12.7, 1.84, 7.76], [14.29, 0.97, 4.42], [14.75, 0.49, 1.32], [12.7, 1.83, 10.89], [11.01, 4.61, 3.13], [12.7, 3.67, 9.33], [11.11, 4.6, 7.78], [12.68, 3.68, 4.6], [12.48, 4.0, 1.38], [11.11, 4.57, 10.9], [9.46, 7.33, 3.18], [11.11, 6.42, 9.36], [9.53, 7.34, 7.8], [11.07, 6.41, 4.72], [11.02, 6.47, 1.6], [9.52, 7.32, 10.92], [7.91, 10.03, 3.18], [9.52, 9.16, 9.37], [7.95, 10.07, 7.79], [9.5, 9.15, 4.75], [9.49, 9.13, 1.61], [7.93, 10.08, 10.91], [6.34, 12.74, 3.08], [7.93, 11.91, 9.34], [6.35, 12.82, 7.77], [7.91, 11.9, 4.7], [7.99, 11.78, 1.59], [6.34, 12.83, 10.89], [14.19, 4.68, 3.01], [15.87, 3.66, 9.32], [14.28, 4.59, 7.77], [15.78, 3.59, 4.43], [15.75, 3.85, 1.3], [14.29, 4.57, 10.89], [12.66, 7.35, 3.14], [14.28, 6.41, 9.34], [12.69, 7.35, 7.81], [14.25, 6.4, 4.67], [14.22, 6.53, 1.51], [12.7, 7.31, 10.93], [11.09, 10.05, 3.17], [12.7, 9.16, 9.4], [11.13, 10.06, 7.82], [12.69, 9.15, 4.72], [12.66, 9.17, 1.59], [11.1, 10.09, 10.93], [9.54, 12.78, 3.16], [11.11, 11.91, 9.35], [9.53, 12.82, 7.78], [11.12, 11.87, 4.72], [11.12, 11.86, 1.6], [9.51, 12.84, 10.9], [15.82, 7.33, 3.1], [17.46, 6.41, 9.33], [15.87, 7.33, 7.78], [17.4, 6.38, 4.64], [17.42, 6.42, 1.55], [15.88, 7.31, 10.89], [14.27, 10.07, 3.14], [15.89, 9.15, 9.35], [14.28, 10.07, 7.83], [15.86, 9.15, 4.68], [15.84, 9.17, 1.56], [14.36, 10.11, 10.97], [12.71, 12.79, 3.15], [14.28, 11.93, 9.35], [12.69, 12.82, 7.78], [14.3, 11.89, 4.71], [14.27, 11.89, 1.57], [12.68, 12.85, 10.9], [17.44, 10.07, 3.11], [19.05, 9.16, 9.34], [17.46, 10.08, 7.78], [19.0, 9.14, 4.68], [19.02, 9.14, 1.56], [17.47, 10.1, 10.9], [15.86, 12.81, 3.12], [17.46, 11.92, 9.33], [15.86, 12.83, 7.78], [17.46, 11.91, 4.66], [17.44, 11.9, 1.55], [15.88, 12.85, 10.89], [19.04, 12.82, 3.09], [20.63, 11.91, 9.33], [19.05, 12.83, 7.76], [20.6, 11.91, 4.67], [20.6, 11.85, 1.54], [19.05, 12.84, 10.89]]}}, "notes_on_the_results": {"doubts": ["At 42.8 eV the total energy drifted by -2.1 eV, or 5% of the kick."]}, "run_times": ["r²SCAN+rVV10 relaxation of the crystal's own cell in VASP (6 atoms): 355 s on 16 vCPUs (AMD EPYC).", "r²SCAN relaxation in VASP (150 atoms): 372 s on 32 vCPUs (AMD EPYC).", "a leg of a r²SCAN trajectory in VASP, 18 runs (150 atoms): 660 to 7,514 s each on 32 vCPUs (AMD EPYC, Intel Xeon).", "r²SCAN relaxation after a trajectory, in VASP (150 atoms): 431 s on 32 vCPUs (Intel Xeon).", "single points in VASP (r²SCAN, PBEsol, RPBE), 3 runs (150 atoms): 220 to 816 s each on 32 vCPUs (AMD EPYC).", "single point in VASP (r²SCAN), 7 runs (150 atoms): 229 to 930 s each on 32 vCPUs (AMD EPYC, Intel Xeon).", "single points in VASP (r²SCAN, HSE06), 3 runs (150 atoms): 2,819 to 3,132 s each on 32 vCPUs (AMD EPYC, Intel Xeon).", "r²SCAN single point in VASP, with Bader's charges by critic2 (150 atoms): 208 s on 32 vCPUs (Intel Xeon)."]}